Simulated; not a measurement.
{"material": "amorphous SiO₂/largely crystalline HfO₂ with an oxide layer of Ga, at 3.6×10¹⁴ cations/cm²", "family": "thinner and thicker dipole layers between amorphous silica and largely crystalline hafnia", "design": {"dopant": "Ga", "codopant": null, "share": 50, "cations": 4}, "added_cations_1e14_per_cm2": {"Ga": 3.63}, "method": "Learned potentials made this structure. NEP89 quenched the two films, and PET-MAD relaxed them, and then, with every mass set to 25 u, melted the middle of the stack at 5000 K, held it at 3200 K for 4.5 ps, cooled it to 1400 K in 9 ps and then to 100 K, and relaxed it. r²SCAN at 500 eV (PAW, Γ point, dipole correction) then relaxed it for up to 12 steps, towards 0.12 eV/Å. Atoms tagged 0 stayed where the potentials put them, and those tagged 2 moved as one body. The undoped stacks' and crystalline oxides' values were calculated beforehand in the DFT code, with the same PAW files. A threshold shift is the vacuum step of a blank, which is the same stack with a layer of HfO₂, less this stack's. The blank's layer has as many cations as this one. What HSE06 adds to the blank is taken from a blank with eight. No cell was tested for whether bonds still join the silica to the hafnia.", "check_against_measurements": "At this dose the method failed its check. With La, Al and Y, mean shifts from the blank were 0.165 V off, where predicting no shift gives 0.166, though the three came out in the measured order. From the stack with no layer, which wasn't the check's zero, they were 0.05 V off. The measured values were interpolated or scaled from other doses, and the other elements and quantities are unchecked at this one. No measured shift was compared for Ga.", "limits": "There is no silicon channel, gate metal or fixed charge, and the layer was put at the interface by hand. The potentials have no explicit long-range electrostatics. PET-MAD's energies favour large dipoles more than r²SCAN's do, so it probably exaggerates differences between layers. The slab's free faces can set its gap. The melt's height is fixed by an assumed volume for each oxide, which the added thickness mostly repeats.", "note": "This is one small glass. Its step scatters from glass to glass by 0.6 to 1.2 V, depending on the layer, so only the mean of many is a prediction. A state's shares are as the DFT code divides it among the atoms, and another division would give other shares.", "zero_of_the_shifts": "The blank only adds HfO₂ to HfO₂, which should shift nothing, yet its vacuum step lies 0.21 ± 0.05 V from that of the stack with no layer, for an unknown cause. So the zero of these shifts is unsure by about that much, and those from the blank were mostly more negative than the measured ones.", "threshold_shift_of_all_cells_V": {"mean": 0.1, "standard_error": 0.074, "cells": 126, "mean_from_the_stack_with_no_layer": 0.311}, "r2SCAN": {"vacuum_step_hafnia_less_silica_eV": -1.46, "slab_gap_eV": 3.777, "highest_filled_state_shares": {"O": 0.95, "Si": 0.0, "Hf": 0.03, "Ga": 0.02}, "lowest_empty_state_shares": {"O": 0.42, "Si": 0.0, "Hf": 0.55, "Ga": 0.03}, "threshold_shift_V": 0.538, "largest_force_left_eV_per_angstrom": 0.096, "dopants": {"Ga": {"effective_coordination_number": 4.06, "oxygen_bond_angstrom": 1.874, "share_of_its_oxygens_on_Si": 0.56, "share_of_its_oxygens_on_Hf": 0.75}}, "Si_O_Si_bridges": 40, "oxygens_on_one_Si": 16, "O_O_bonds": 0}, "structure_from_the_learned_potentials": {"cell_angstrom": [10.5, 10.5, 28.0], "elements": "O O Si Si Si O O O Si O O Si O O Si O Si O Si Si O O O O O Si O Si O O O O Si O Si Si O O Si O O O O Si O O O O O O Si O O Si O O O O O O Si O Si O Si Si O O O Si Si O O O O O O O Hf O O Hf O Hf O Hf Hf O Hf O Hf Hf O O Hf O O O Hf O O O O O O Hf O O Hf O O Hf O O Hf O Hf O Hf O Hf Hf Hf O Hf O Hf O O O Hf O O O O O O O O O Hf O O Hf O O O Ga Ga O Ga Ga O O", "tags": "1110001110011001101110100001111000000010001001111010111100111110101110002211112111212211122112112221222112211121111121111221221112121211221111121111111111", "positions_angstrom": [[4.377, 8.94, 10.527], [9.975, 1.884, 9.675], [0.438, 8.039, 9.987], [5.177, 0.056, 7.023], [10.236, 8.836, 7.409], [8.065, 0.122, 8.722], [4.551, 6.006, 14.325], [3.314, 1.084, 10.527], [6.248, 2.255, 11.195], [1.141, 4.42, 7.803], [4.697, 5.555, 5.843], [3.493, 7.182, 14.054], [8.939, 0.308, 11.409], [2.021, 5.082, 5.438], [1.091, 3.98, 6.236], [1.715, 8.7, 10.746], [8.368, 8.691, 15.173], [6.965, 6.523, 6.986], [8.613, 1.048, 10.001], [4.547, 4.086, 9.313], [1.011, 6.597, 9.368], [5.476, 10.496, 8.586], [8.012, 6.761, 9.378], [4.266, 1.364, 6.624], [8.49, 2.088, 6.994], [3.159, 6.142, 5.968], [2.283, 10.496, 5.653], [5.66, 9.879, 10.113], [2.07, 6.757, 14.908], [1.694, 3.007, 10.059], [7.621, 6.834, 12.035], [9.384, 10.019, 6.613], [2.674, 8.983, 6.166], [4.204, 9.258, 6.744], [2.622, 1.268, 6.636], [8.585, 3.684, 6.65], [8.774, 4.814, 7.83], [2.877, 6.382, 7.556], [2.719, 1.963, 9.35], [6.706, 0.15, 6.417], [2.934, 7.616, 5.284], [1.292, 8.655, 6.998], [0.855, 1.473, 11.974], [8.154, 0.487, 7.144], [1.854, 2.555, 6.058], [6.95, 8.882, 10.432], [3.284, 5.079, 9.654], [8.5, 9.75, 13.979], [5.263, 3.456, 10.627], [9.471, 7.399, 7.216], [4.828, 5.166, 15.713], [7.084, 4.106, 6.059], [9.963, 6.487, 13.494], [0.348, 2.591, 10.842], [5.783, 0.68, 11.096], [7.664, 7.33, 14.604], [10.009, 3.853, 5.803], [5.543, 4.683, 8.206], [3.275, 7.415, 12.485], [9.647, 7.917, 10.99], [8.036, 7.684, 10.699], [3.118, 1.635, 13.879], [3.127, 8.751, 11.529], [2.164, 1.002, 8.196], [8.321, 6.394, 13.429], [2.068, 5.464, 8.619], [3.433, 4.302, 15.927], [3.81, 2.856, 8.586], [6.515, 2.613, 12.74], [8.352, 6.4, 7.849], [6.032, 5.204, 6.733], [10.206, 9.215, 8.99], [9.299, 3.294, 21.071], [1.793, 10.155, 20.452], [7.432, 8.962, 19.084], [7.55, 2.268, 10.238], [0.748, 0.876, 14.824], [10.451, 5.803, 16.815], [3.235, 8.555, 20.901], [9.245, 2.215, 13.969], [7.574, 4.303, 19.066], [10.479, 2.31, 15.935], [9.877, 8.639, 22.716], [5.844, 3.678, 19.852], [1.823, 1.56, 22.377], [3.004, 1.519, 20.714], [3.388, 7.813, 17.0], [4.941, 5.743, 19.785], [7.265, 2.912, 14.532], [4.052, 3.337, 20.867], [8.61, 1.376, 20.866], [1.514, 10.128, 18.316], [7.624, 6.565, 17.412], [6.734, 4.711, 21.611], [5.935, 10.382, 19.902], [1.465, 3.178, 17.023], [9.69, 6.989, 20.83], [7.136, 7.702, 22.642], [5.861, 6.575, 21.69], [10.496, 8.64, 18.483], [9.804, 10.13, 20.576], [1.428, 3.511, 20.577], [1.904, 8.607, 22.531], [6.499, 1.922, 20.526], [8.715, 3.276, 16.306], [0.55, 6.881, 22.291], [1.647, 6.77, 20.592], [0.027, 0.654, 17.399], [6.163, 7.169, 18.554], [2.249, 6.222, 17.67], [1.816, 4.986, 22.6], [5.677, 10.488, 16.461], [0.872, 9.258, 13.623], [0.64, 3.968, 14.768], [9.936, 0.322, 13.156], [2.086, 9.342, 16.551], [8.643, 5.198, 20.832], [8.217, 4.776, 13.72], [0.562, 6.72, 18.654], [6.593, 1.288, 15.363], [8.674, 4.922, 17.478], [2.947, 5.131, 20.892], [0.435, 3.343, 22.271], [4.892, 6.293, 16.906], [8.306, 8.498, 21.237], [9.819, 1.378, 22.559], [2.515, 10.37, 14.63], [9.888, 5.188, 19.131], [5.12, 8.707, 17.586], [7.303, 10.292, 21.235], [3.415, 2.528, 17.117], [9.84, 5.169, 22.612], [4.719, 3.366, 18.224], [5.32, 8.346, 20.454], [7.359, 6.797, 20.244], [2.825, 8.49, 18.887], [3.865, 6.722, 21.952], [4.231, 10.479, 21.139], [8.406, 1.04, 18.889], [2.7, 1.31, 18.694], [8.902, 9.905, 18.014], [3.816, 0.766, 16.142], [5.696, 0.81, 18.155], [0.611, 10.228, 22.165], [3.892, 8.53, 14.933], [7.598, 9.453, 16.423], [3.144, 9.947, 12.636], [9.955, 4.072, 13.379], [1.575, 4.996, 16.114], [6.096, 4.221, 15.571], [0.428, 7.699, 14.474], [2.755, 1.275, 12.187], [10.229, 3.844, 11.626], [9.814, 8.352, 15.808]]}, "structure_after_r2SCAN": {"cell_angstrom": [10.5, 10.5, 28.0], "elements": "O O Si Si Si O O O Si O O Si O O Si O Si O Si Si O O O O O Si O Si O O O O Si O Si Si O O Si O O O O Si O O O O O O Si O O Si O O O O O O Si O Si O Si Si O O O Si Si O O O O O O O Hf O O Hf O Hf O Hf Hf O Hf O Hf Hf O O Hf O O O Hf O O O O O O Hf O O Hf O O Hf O O Hf O Hf O Hf O Hf Hf Hf O Hf O Hf O O O Hf O O O O O O O O O Hf O O Hf O O O Ga Ga O Ga Ga O O", "tags": "1110001110011001101110100001111000000010001001111010111100111110101110002211112111212211122112112221222112211121111121111221221112121211221111121111111111", "positions_angstrom": [[4.303, 8.93, 10.504], [9.901, 1.857, 9.665], [0.384, 8.012, 9.977], [5.177, 0.056, 7.023], [10.236, 8.836, 7.409], [8.065, 0.122, 8.722], [4.229, 5.842, 14.293], [3.279, 1.18, 10.564], [6.13, 2.207, 11.148], [1.141, 4.42, 7.803], [4.697, 5.555, 5.843], [3.286, 7.115, 14.018], [8.787, 0.258, 11.366], [2.021, 5.082, 5.438], [1.091, 3.98, 6.236], [1.652, 8.691, 10.716], [8.128, 8.528, 15.114], [6.965, 6.523, 6.986], [8.531, 1.055, 9.987], [4.507, 4.097, 9.281], [0.978, 6.578, 9.361], [5.476, 10.496, 8.586], [7.99, 6.734, 9.363], [4.266, 1.364, 6.624], [8.49, 2.088, 6.994], [3.159, 6.142, 5.968], [2.283, 10.496, 5.653], [5.61, 9.833, 10.095], [1.84, 6.772, 14.842], [1.588, 3.01, 10.085], [7.481, 6.746, 11.954], [9.384, 10.019, 6.613], [2.674, 8.983, 6.166], [4.204, 9.258, 6.744], [2.622, 1.268, 6.636], [8.585, 3.684, 6.65], [8.774, 4.814, 7.83], [2.877, 6.382, 7.556], [2.647, 2.002, 9.358], [6.706, 0.15, 6.417], [2.934, 7.616, 5.284], [1.292, 8.655, 6.998], [0.719, 1.398, 11.968], [8.154, 0.487, 7.144], [1.854, 2.555, 6.058], [6.889, 8.832, 10.399], [3.266, 5.1, 9.672], [8.307, 9.618, 13.943], [5.19, 3.423, 10.574], [9.471, 7.399, 7.216], [4.353, 4.94, 15.66], [7.084, 4.106, 6.059], [9.71, 6.293, 13.429], [0.246, 2.548, 10.856], [5.73, 0.619, 11.076], [7.378, 7.205, 14.511], [10.009, 3.853, 5.803], [5.543, 4.683, 8.206], [3.183, 7.39, 12.445], [9.583, 7.884, 10.982], [7.973, 7.64, 10.682], [2.85, 1.568, 13.938], [3.051, 8.736, 11.502], [2.164, 1.002, 8.196], [8.065, 6.246, 13.378], [2.068, 5.464, 8.619], [2.954, 4.078, 15.822], [3.696, 2.915, 8.549], [6.267, 2.538, 12.707], [8.352, 6.4, 7.849], [6.032, 5.204, 6.733], [10.206, 9.215, 8.99], [8.57, 3.068, 20.972], [1.064, 9.928, 20.353], [6.822, 8.742, 19.039], [7.467, 2.263, 10.24], [0.474, 0.769, 14.807], [9.805, 5.508, 16.766], [2.506, 8.329, 20.802], [8.897, 2.046, 13.953], [6.829, 4.139, 18.955], [9.993, 2.078, 15.914], [9.148, 8.412, 22.616], [5.14, 3.449, 19.795], [1.094, 1.333, 22.278], [2.275, 1.292, 20.615], [2.806, 7.595, 16.901], [4.193, 5.483, 19.712], [6.861, 2.702, 14.55], [3.324, 3.11, 20.768], [7.881, 1.149, 20.767], [0.941, 9.884, 18.17], [7.037, 6.395, 17.333], [6.005, 4.484, 21.512], [5.212, 10.116, 19.783], [0.952, 2.956, 17.042], [8.96, 6.762, 20.731], [6.407, 7.475, 22.543], [5.132, 6.348, 21.591], [9.878, 8.439, 18.399], [9.075, 9.903, 20.476], [0.699, 3.284, 20.478], [1.175, 8.38, 22.432], [5.765, 1.661, 20.38], [8.203, 3.004, 16.267], [-0.179, 6.655, 22.192], [0.918, 6.544, 20.493], [-0.546, 0.413, 17.285], [5.535, 6.911, 18.454], [1.598, 6.001, 17.554], [1.087, 4.759, 22.501], [5.259, 10.14, 16.274], [0.647, 9.159, 13.494], [0.22, 3.778, 14.79], [9.715, 0.215, 13.111], [1.632, 9.181, 16.425], [7.914, 4.972, 20.733], [7.878, 4.644, 13.701], [-0.148, 6.498, 18.525], [6.11, 1.042, 15.208], [7.986, 4.683, 17.382], [2.218, 4.905, 20.792], [-0.294, 3.117, 22.172], [4.305, 6.043, 16.877], [7.577, 8.271, 21.138], [9.09, 1.152, 22.46], [2.22, 10.254, 14.56], [9.161, 4.983, 19.046], [4.533, 8.472, 17.556], [6.574, 10.065, 21.136], [2.894, 2.274, 16.958], [9.111, 4.942, 22.513], [4.171, 3.033, 18.104], [4.591, 8.12, 20.354], [6.633, 6.571, 20.17], [2.17, 8.229, 18.781], [3.136, 6.495, 21.853], [3.502, 10.252, 21.04], [7.944, 1.024, 18.817], [2.148, 1.026, 18.571], [8.304, 9.788, 18.098], [3.421, 0.511, 16.127], [5.429, 0.426, 17.972], [-0.118, 10.002, 22.066], [3.695, 8.447, 14.93], [7.272, 9.236, 16.34], [3.012, 9.925, 12.612], [9.594, 3.919, 13.368], [1.034, 4.726, 16.182], [5.678, 4.04, 15.598], [0.178, 7.582, 14.302], [2.623, 1.266, 12.202], [10.045, 3.744, 11.651], [9.576, 8.108, 15.673]]}, "run_times": ["melt and quench of 2 cells with the learned potential PET-MAD, 64 runs (154 atoms): 1,950 to 4,652 s each on 4 vCPUs (AMD EPYC, Intel Xeon).", "r²SCAN relaxation, 128 runs (154 atoms): 86 to 663 s each on 16 vCPUs (AMD EPYC, Intel Xeon).", "HSE06 single point, 4 runs (154 atoms): 330 to 685 s each on 16 vCPUs (AMD EPYC, Intel Xeon)."]}